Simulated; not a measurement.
{"formula": "BiB3O6", "space_group": "C2", "property": "relaxed structure and ground state", "method": {"name": "r²SCANh", "program": "dft", "in_general": "The crystal is relaxed with density functional theory in a plane-wave PAW code, using r²SCANh, a hybrid of r²SCAN with a tenth of exact exchange, with spin. DFT starts from a learned potential's guess (PET-MAD or PET-OMat) where that lies near the starting structure, and from the starting structure too where the guess goes far. A few collinear magnetic orders are tried wherever a moment survives, and the relaxation keeps the starting symmetry unless such an order lowers it. All this is at 0 K, for perfectly ordered crystals, without zero-point energy, spin–orbit coupling, a Hubbard U or long-range dispersion forces. Here r²SCAN relaxes each crystal first and searches its magnetic orders. r²SCANh then relaxes it again on a coarser k-mesh, and its energy is corrected to the usual mesh by the change that r²SCAN shows between the two. That leaves an error of about 2 meV per atom in an insulator, and up to 20 in a metal. Where both functionals give a crystal no moments and a gap of over 0.15 eV, and r²SCAN shows that the coarser mesh displaces its structure, that is corrected in the same way.", "caveats": ["Spin–orbit coupling, which is left out, may narrow this gap. In our tests on 266 insulators with bismuth, pooled over methods from PBE and r²SCAN to hybrids and G₀W₀, it took 0.45 eV off the gap in the median, and up to 1.7."]}, "values": {"volume_Å3_per_atom": 11.31, "density_g_per_cm3": 4.95, "formation_energy_eV_per_atom": -2.305, "band_gap_eV": 5.23, "least_direct_gap_eV": 5.8, "magnetic_order": "none"}, "structure": {"cell": {"a": 7.065, "b": 5.084, "c": 6.531, "beta": 105.33}, "sites": [["Bi", "2a", 0, 0, 0], ["B", "2b", 0, 0.7175, 0.5], ["B", "4c", 0.2486, 0.5608, 0.3052], ["O", "4c", 0.0929, 0.8918, 0.683], ["O", "4c", 0.1481, 0.5523, 0.4522], ["O", "4c", 0.2079, 0.7052, 0.1228]], "relaxed_in": "r²SCANh", "starting_structure": "a measured one from the Crystallography Open Database", "before_relaxation": {"space_group": "C2", "cell": {"a": 7.116, "b": 4.993, "c": 6.508, "beta": 105.62}, "sites": [["Bi", "2a", 0, 0, 0], ["B", "2b", 0, 0.709, 0.5], ["B", "4c", 0.248, 0.556, 0.306], ["O", "4c", 0.092, 0.885, 0.684], ["O", "4c", 0.146, 0.541, 0.451], ["O", "4c", 0.208, 0.706, 0.124]]}}, "measured": ["Measured at an unlisted temperature: a = 7.116 Å, b = 4.993 Å, c = 6.508 Å and β = 105.62° (Acta Crystallographica C 40, 343, 1984; COD 2018871). The relaxed volume is 1.6% larger. In the measured cell, the relaxed fractional coordinates put every atom within 0.04 Å of its measured place."], "notes_on_the_results": {"notes": ["Relaxed BiB₃O₆: space group C2, 10 atoms in the primitive cell, 11.31 Å³ per atom, 4.95 g/cm³", "Neighbours: Bi has 6 O (2 at 2.10, 2 at 2.40 and 2 at 2.62 Å, the nearest two 89° apart). B1 has 4 O (2 at 1.44 and 2 at 1.49 Å). B2 has 3 O (1 at 1.34, 1 at 1.36 and 1 at 1.40 Å). O1 has 2 B at 1.40 and 1.49 Å (126° apart) and 1 Bi at 2.40 Å. O2 has 2 B at 1.34 and 1.44 Å (134° apart). O3 has 1 B at 1.36 Å and 2 Bi at 2.10 and 2.62 Å.", "Formation energy: −2.305 eV per atom, from rhombohedral Bi (space group R-3m), α-rhombohedral B (space group R-3m) and O₂ molecules.", "Magnetism: no moments.", "r²SCAN had relaxed the crystal to 11.37 Å³ per atom.", "Band gap (r²SCANh): 5.23 eV, indirect, from the zone-boundary point k = (1, 0, −0.5) to the zone-boundary point k = (0, 0, 0.5). The least direct gap is 5.80 eV, at the zone-boundary point k = (1, 0, 0). Spin–orbit coupling, which is left out, may narrow this gap. In our tests on 266 insulators with bismuth, pooled over methods from PBE and r²SCAN to hybrids and G₀W₀, it took 0.45 eV off the gap in the median, and up to 1.7. On this structure r²SCAN's gap is 4.47 eV, and its least direct gap is 5.03 eV. Here k is in the reciprocal axes of the conventional cell."]}, "run_times": {"this_calculation": ["r²SCAN single point, 4 runs (10 atoms): from 5 s (30 k-points) to 16 s (384 k-points) on 4 vCPUs (AMD EPYC), summing to 45 s.", "r²SCAN relaxation (10 atoms, 96 k-points, 7 steps): 12 s on 4 vCPUs (AMD EPYC).", "r²SCANh relaxation (10 atoms, 30 k-points, 6 steps): 19 s on 16 vCPUs (Intel Xeon).", "r²SCAN single point with band energies, 3 runs (10 atoms, 96 k-points): from 7 s (bands at 22 k-points) to 18 s (bands at 163 k-points) on 4 vCPUs (AMD EPYC), summing to 33 s.", "r²SCANh single point with band energies (10 atoms, 48 k-points, bands at 2 k-points): 11 s on 16 vCPUs (AMD EPYC).", "Together these used 14 vCPU-minutes."]}}